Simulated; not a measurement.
{"formula": "FeCoNiPt", "space_group": "Pmmm", "property": "Bader charges", "method": {"name": "r²SCAN, with Bader's analysis of the density", "program": "our DFT code", "known_error": "In our tests on over 100 crystals, our DFT code's and VASP's mean charges of an element differed by 0.01 e in the median, and by about 0.3 e at most, in perchlorates, where our DFT code's match a calculation with all the electrons."}, "notes": ["A Bader charge is not an oxidation state: in a salt it's usually smaller, and in an alloy it also counts how the atoms share the space.", "Our own script averages the atoms' charges, and gives any maximum of the density on a bond between two like atoms of a non-metal or metalloid to those atoms.", "Electrons between the atoms, as in an electride, count as an atom's unless the density has a maximum there.", "The values leave out spin–orbit coupling.", "The remaining notes are on the crystal's structure and ground state.", "r²SCAN puts the magnetic metals Cr, Fe and Co too low in energy beside many of their compounds, so one that has been made can seem unstable, most of all where that element is among its competing phases.", "r²SCAN can give a metal moments that are too large, or that the real one lacks, and can choose the wrong order."], "structure": {"cell": {"a": 3.609, "b": 3.665, "c": 3.723}, "sites": [["Fe", "1a", 0, 0, 0], ["Co", "1f", 0.5, 0.5, 0], ["Ni", "1d", 0.5, 0, 0.5], ["Pt", "1g", 0, 0.5, 0.5]], "relaxed_in": "r²SCAN", "starting_structure": "a calculated one from the Alexandria database"}, "values": {"mean_charges_e": {"Fe": 0.66, "Co": 0.29, "Ni": 0.02, "Pt": -0.98}, "mean_basin_volumes_Å3": {"Fe": 10.1, "Co": 10.6, "Ni": 10.9, "Pt": 17.6}}, "ground_state": {"method": "r²SCAN", "program": "our DFT code", "energy_above_hull_meV_per_atom": 5, "magnetic_order": "ferromagnetic"}, "run_times": {"this_property": ["Our DFT code, r²SCAN single point with Bader charges (4 atoms, 4,056 k-points, spin-polarised): 50 s on 16 vCPUs (AMD EPYC)."]}}